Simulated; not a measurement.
{"formula": "MoTe2", "space_group": "P2_1/m", "property": "barrier to an atom's migration", "of": {"atom": "Te", "mechanism": "interstitial", "path": "the easiest"}, "method": {"name": "a search for hops in the learned potential PET-MAD, which gave no path to be calculated in r²SCAN+rVV10", "program": "UPET 0.3.1 and ASE 3.30", "known_error": "For self-interstitials in our tests, plain r²SCAN was within 0.06 eV of the measured barrier in four pure metals, and 0.8 eV above it in platinum."}, "notes": ["Within one search, any second potential only recalculates the energies, with no atom moved, and its figures aren't given here.", "The values leave out spin–orbit coupling."], "values": {"barrier_eV": null}, "structure": {"cell": {"a": 6.321, "b": 3.493, "c": 14.178, "beta": 92.65}, "sites": [["Mo", "2e", 0.1791, 0.25, 0.4929], ["Mo", "2e", 0.6807, 0.25, 0.0074], ["Te", "2e", 0.0838, 0.25, 0.1022], ["Te", "2e", 0.4078, 0.25, 0.8549], ["Te", "2e", 0.5614, 0.25, 0.3976], ["Te", "2e", 0.9356, 0.25, 0.645]], "relaxed_in": "r²SCAN+rVV10", "starting_structure": "a calculated one from the Materials Project"}, "ground_state": {"method": "r²SCAN+rVV10", "program": "dft", "energy_above_hull_meV_per_atom": 15, "magnetic_order": "none"}, "notes_on_the_results": {"notes": ["No barrier is given, since in the learned potential PET-MAD the atoms round the interstitial rearrange too far for it to be followed from site to site, which can be a sign that the crystal itself is unstable. That rests on structures that the potential relaxed and DFT didn't.", "The remaining notes are on the crystal's structure and ground state.", "The crystal lies 15 meV per atom above another structure of this formula, a measured one (COD 9009147) in space group P6_3/mmc."]}, "run_times": {"this_property": ["The learned potential PET-MAD, relaxations and nudged elastic bands for an interstitial's hops, unfinished (49 atoms): 83 s on 16 vCPUs (AMD EPYC)."]}}